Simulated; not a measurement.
{"formula": "Na4SnSe4", "space_group": "P-42_1c", "property": "orbital make-up of the electronic states", "method": {"name": "r²SCAN+rVV10, with Löwdin's projections of the states", "program": "our DFT code", "known_error": "In our tests on 61 crystals, our DFT code and VASP agreed within 0.05 eV on a centre and 1 point on a share nine times in ten, but another choice of orbitals often changes a share by 10 to 60% of itself, and typically moves a centre by 0.1 eV, or by 0.3 for an early metal's d and 0.7 for a metal's p."}, "notes": ["Our DFT code projects the states on free atoms' orbitals, made orthogonal by Löwdin's method, and our own script averages over energy, so counts and shares are approximate.", "A shell's centre is the mean energy of the middle 80% of its filled states, over all its element's atoms, and its marks are the means around their 10% and 90% points. Its count includes its share of the bonds, so a formally empty shell has one too.", "Energies are from the valence-band top, and states are counted down to −17 eV. A shell may have gaps between its marks, so its centre is a mean and needn't be a level. Weight in a distant band can pull a mark far out, and the centre too.", "The shares of the highest filled and the lowest empty state are means over any states that are degenerate with them. Those within 0.3 eV can differ, since a flatter band nearby can outweigh that state.", "These states are calculated without spin–orbit coupling, which would split Se 4p and Sn 5p.", "The remaining notes are on the crystal's structure and ground state.", "The gap in r²SCAN+rVV10 is typically 20 to 30% too narrow, by our tests."], "caution": "Some of these results are doubtful; see the notes after them.", "structure": {"cell": {"a": 8.089, "c": 7.264}, "sites": [["Na", "8e", 0.0917, 0.3042, 0.4713], ["Sn", "2a", 0, 0, 0], ["Se", "8e", 0.0983, 0.7565, 0.8083]], "relaxed_in": "r²SCAN+rVV10", "starting_structure": "a calculated one from the Materials Project"}, "values": {"filled_shells": {"Sn 5s": {"electrons_per_atom": 1.2, "centre_eV": -7.52, "lower_mark_eV": -12.6, "upper_mark_eV": -6.2}, "Sn 5p": {"electrons_per_atom": 2.1, "centre_eV": null, "lower_mark_eV": null, "upper_mark_eV": -2.1}, "Se 4p": {"electrons_per_atom": 4.9, "centre_eV": -1.44, "lower_mark_eV": -3.4, "upper_mark_eV": -0.4}}, "shares_within_0.3_eV_of_the_valence_band_top_percent": {"Se 4p": 98, "the rest": 2}, "shares_within_0.3_eV_of_the_conduction_band_bottom_percent": {"Se 4p": 39, "Sn 5s": 19, "the rest": 42}, "shares_of_the_highest_filled_state_percent": {"Se 4p": 99, "the rest": 1}, "shares_of_the_lowest_empty_state_percent": {"Se 4p": 27, "Sn 5s": 13, "the rest": 60}}, "ground_state": {"method": "r²SCAN+rVV10", "program": "our DFT code", "energy_above_hull_meV_per_atom": 0, "magnetic_order": "none"}, "notes_on_the_results": {"notes": ["Part of Sn 5p lies far down, among the s bands, which pull its lower mark down to −11.8 eV, and can pull its centre too, which comes out at −4.59 eV, so neither is given as a value.", "The rest of the states lies in shells that aren't named, such as most elements' outer s, or in no orbital, as between the atoms. At the conduction-band bottom it is so large that the named shells are a poor description. Most metals' empty p shells aren't projected on, so their neighbours' counts and shares take in part of that weight."]}, "run_times": {"this_property": ["Our DFT code, r²SCAN+rVV10 single point with density of states (18 atoms, 36 k-points, 392-point k-mesh for the density of states): 38 s on 16 vCPUs (AMD EPYC)."]}}